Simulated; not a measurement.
{"formula": "Mg2SiO4", "space_group": "Pnma", "property": "point defect", "of": {"defect": "O vacancy", "site": ["O", "8d", 0.163, 0.5326, 0.2764]}, "method": {"name": "DD-RSH-CAM supercell at one k-point, with the atoms held where r²SCAN left them after a search in PBEsol, and corrected for its size", "program": "VASP 6.6.1, with our DFT code for the band gap and the permittivities, and pydefect 0.10.1 for the correction", "known_error": "Seven anion vacancies' levels were 0.2 eV from measured ones on average."}, "notes": ["In our tests on nine oxides of Zn, Cd or main-group metals, DD-RSH-CAM's gap was always wider than the measured one, by 0.7 eV on average. So this gap may be too wide, and levels may lie nearer one edge or both than is given.", "The remaining notes are on the crystal's structure and ground state.", "The gap in r²SCAN is typically 20 to 30% too narrow, by our tests."], "caution": "Some of these results are doubtful; see the notes after them.", "values": {"host_band_gap_eV": 9.11, "stable_charges": [2, 0], "further_charges_may_be_stable": true, "transition_levels": [{"charges": "+2/0", "above_valence_band_eV": 5.13, "below_conduction_band_eV": 3.98}]}, "structure": {"cell": {"a": 10.184, "b": 5.974, "c": 4.752}, "sites": [["Mg", "4a", 0, 0, 0], ["Mg", "4c", 0.2232, 0.25, 0.4913], ["Si", "4c", 0.4062, 0.25, 0.9259], ["O", "4c", 0.0535, 0.25, 0.7221], ["O", "4c", 0.4085, 0.25, 0.2659], ["O", "8d", 0.163, 0.5326, 0.2764]], "relaxed_in": "r²SCAN", "starting_structure": "a measured one from the Crystallography Open Database"}, "ground_state": {"method": "r²SCAN", "program": "our DFT code", "energy_above_hull_meV_per_atom": 0, "magnetic_order": "none"}, "notes_on_the_results": {"notes": ["Charges from +2 to 0 were calculated, in a supercell of 112 atoms whose images lie 11.2 Å apart. There, at one mean-value k-point, away from Γ, VASP relaxed seven defect structures with PBEsol, and then, with r²SCAN, the best at each charge that the defect held. A relaxation stops, often at its first step in the second functional, once it is predicted to gain under 4 meV more in the first or 8 meV in the second, and that gain is counted. One that runs out of steps may have up to 50 meV left. The size correction (after Kumagai and Oba) uses a static permittivity of 6.7 to 7.2 by axis. Of three sites it is on the one that is lowest at a charge of +2, by 0.91 and 2.45 eV in PBEsol. Its other charges were started only there, and on another site its levels may differ.", "VASP then ran DD-RSH-CAM on three of the defect's structures and on the perfect cell, with the atoms held. Those are the states that were stable in r²SCAN or might become so, and the hybrid hasn't tested any other charge. The valence-band top is the perfect cell's highest level, moved by r²SCAN's step from its k-point to the true top, and the gap of 9.1 eV is DD-RSH-CAM's by our DFT code. DD-RSH-CAM's share of exact exchange falls from 100% at short range to 37% at long range, which is the inverse of the crystal's electronic permittivity, and is half way between at 0.3 Å.", "As the Fermi level rises through the gap, the defect's charge goes from +2 to 0. (+2/0) lies 5.13 eV above the valence-band top and 3.98 eV below the conduction-band bottom. It takes more than one electron at once (negative U), and there the charge +1 lies 0.15 eV higher. No negative state was found to be stable in the gap.", "Counting from the valence-band top, the study from r²SCAN's energies, in HSE06's gap of 6.7 eV, has (+2/+1) at 3.23 eV; (+1/0) at 3.28 eV. That puts (+2/+1) 3.46 eV and (+1/0) 3.42 eV below HSE06's conduction-band bottom.", "At a charge of +2, its nearest Si (at first 1.64 Å away) moves about 0.85 Å outwards. At a charge of 0, its nearest Si (at first 1.64 Å away) moves about 0.2 Å inwards.", "At a charge of 0, DD-RSH-CAM leaves a force of 1.0 eV/Å, net of any in the perfect cell, on an atom, so that state might gain up to some tenths of an eV by relaxing.", "No run was made at a negative charge, since the search stops where PBEsol shows no level of the defect's own for more electrons, so such a state isn't ruled out.", "The remaining notes are on the crystal's structure and ground state.", "Only estimates put some other structures of this formula higher, so one may still be lower. They rest partly on a stored DFT result in ABINIT's r²SCAN, shifted by a fit to the scale of our DFT code's r²SCAN, and partly on structures that a learned potential relaxed, and DFT didn't."]}, "run_times": {"this_property": ["Our DFT code, r²SCAN DFPT permittivity and Born charges with their ground state (28 atoms, 36 k-points, further k-points of its own for the field's response): 21 s on 16 vCPUs (AMD EPYC).", "Our DFT code, RPA@r²SCAN dielectric matrix at one q-point with its ground state (28 atoms, 2 k-points, 1,206 empty bands, 150 eV screening cutoff): 28 s on 16 vCPUs (AMD EPYC).", "Our DFT code, DD-RSH-CAM single point (28 atoms, 16 k-points): 45 s on 16 vCPUs (AMD EPYC).", "Our DFT code, r²SCAN single point (28 atoms, 36 k-points): 11 s on 4 vCPUs (AMD EPYC).", "Our DFT code, HSE06 single point (28 atoms, 16 k-points): 35 s on 16 vCPUs (AMD EPYC).", "Our DFT code, r²SCAN single point with band energies (28 atoms, 90 k-points, bands at 4 k-points): 19 s on 4 vCPUs (AMD EPYC).", "Our DFT code, r²SCAN DFPT Γ-point phonons, permittivity and Born charges with their ground state (28 atoms, 36 k-points, further k-points of its own for the field's response): 73 s on 16 vCPUs (Intel Xeon).", "pydefect, finite-size charge corrections, 10 runs: 2 to 3 s each on 4 vCPUs (AMD EPYC), summing to 24 s.", "Its runs, timed or not, include those on the perfect crystal, and the semilocal search for the defect's structures."]}}